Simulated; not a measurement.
{"formula": "Ca4Bi2O", "space_group": "I4/mmm", "property": "band gap", "method": {"name": "HSE06, without phonons or spin–orbit coupling, but for the values that name the coupling", "program": "dft", "known_error": "In our tests on 56 compounds of Tl, Pb or Bi, HSE06 without spin–orbit coupling missed the measured gap by 0.5 eV on average, and was usually too wide."}, "notes": ["HSE06's band edges were sought on its k-mesh, at points where the ground state's bands lie at or near their edges, and where its own levels pointed to a narrower gap. So a place that symmetry doesn't fix is usually taken from those bands, and is only rough.", "The change that spin–orbit coupling makes to the gap is from HSE06 made self-consistent with it.", "In our tests on 16 gaps under 4 eV, HSE06 with the coupling was 0.2 eV narrower than measured on average, and it can be 1 eV narrower in an ionic crystal.", "Coordinates of k are in the reciprocal axes of the conventional cell."], "structure": {"cell": {"a": 4.716, "c": 16.418}, "sites": [["Ca", "4c", 0, 0.5, 0], ["Ca", "4e", 0, 0, 0.1631], ["Bi", "4e", 0, 0, 0.3594], ["O", "2a", 0, 0, 0]], "relaxed_in": "r²SCAN+rVV10", "starting_structure": "a calculated one from the Materials Project"}, "values": {"band_gap_eV": 1.42, "gap_type": "indirect", "valence_top_at": "Γ", "conduction_bottom_at": "zone-boundary point k = (0, 0, 1)", "least_direct_gap_eV": 1.74, "least_direct_gap_at": "near k = (0, 0, 0.48)", "band_gap_with_spin_orbit_eV": 0.86, "least_direct_gap_with_spin_orbit_eV": 1.2}, "ground_state": {"method": "r²SCAN+rVV10", "program": "dft", "energy_above_hull_meV_per_atom": 0, "band_gap_eV": 1.15, "band_gap_with_spin_orbit_eV": 0.63, "magnetic_order": "none"}, "run_times": {"this_property": ["HSE06 single point with band energies, 2 runs (7 atoms): 15 s (25 k-points, bands at 2 k-points) and 57 s (147 k-points, bands at 3 k-points) on 16 vCPUs.", "HSE06+SOC single point with band energies (7 atoms, 25 k-points, bands at 2 k-points): 81 s on 16 vCPUs (Intel Xeon).", "Together these used 41 vCPU-minutes."]}}